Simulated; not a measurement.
{"formula": "Na2SrMg(PO4)2", "space_group": "C2/c", "property": "refractive index and optical absorption", "method": {"name": "r²SCAN by independent particles, moved to HSE06's gap, without excitons, local fields, phonons or spin–orbit coupling", "program": "dft", "known_error": "In our tests on 54 crystals with direct gaps over 1.2 eV, it missed the refractive index measured below the gap by 3% on average, while Abbe numbers were about a quarter too high, and absorption near the edge was often only half the measured."}, "notes": ["The onsets share the error of HSE06's gap. In our tests on 19 crystals other than halides to which it gave over 6 eV, HSE06 missed the measured gap, mostly an edge of absorption, by 0.65 eV on average, and was usually too narrow.", "The remaining notes are on the crystal's structure and ground state.", "The gap in r²SCAN is typically 20 to 30% too narrow, by our tests."], "values": {"refractive_index_at_long_wavelengths": 1.61, "electronic_permittivity": 2.6, "refractive_index_at_589_nm": 1.62, "birefringence_at_long_wavelengths": 0.009, "birefringence_at_589_nm": 0.009, "abbe_number": 81, "onset_of_direct_absorption_at_1_per_μm_eV": 7.77, "onset_above_band_gap_eV": 0.64, "onset_of_direct_absorption_at_10_per_μm_eV": 8.84, "direct_absorption_at_589_nm_per_μm": 0, "efficiency_of_an_ideal_solar_cell_0.5_μm_thick_by_direct_absorption_percent": 0.0}, "structure": {"cell": {"a": 9.068, "b": 5.297, "c": 13.475, "beta": 89.94}, "sites": [["Na", "8f", 0.1674, 0.4767, 0.4111], ["Sr", "4e", 0, 0.9408, 0.25], ["Mg", "4a", 0, 0, 0], ["P", "8f", 0.1672, 0.4798, 0.1328], ["O", "8f", 0.0711, 0.2464, 0.1093], ["O", "8f", 0.1012, 0.2878, 0.5788], ["O", "8f", 0.1726, 0.4674, 0.7437], ["O", "8f", 0.1764, 0.065, 0.909]], "relaxed_in": "r²SCAN", "starting_structure": "a calculated one from the Open Quantum Materials Database"}, "ground_state": {"method": "r²SCAN", "program": "dft", "energy_above_hull_meV_per_atom": 0, "magnetic_order": "none"}, "notes_on_the_results": {"notes": ["Every transition is moved up by 1.05 eV, which makes the least direct gap 7.12 eV, as in HSE06. That is also its band gap.", "The transition across r²SCAN's least direct gap, at Γ, is forbidden or nearly so: its Kane energy 2|p|²/m is under 0.01 eV. The first transition at that point whose mean Kane energy is 1 eV or more lies 1.32 eV higher.", "Direct absorption that is under 1 per μm, but can still matter in a thick piece, begins at the least direct gap of 7.12 eV.", "Some polarisation reaches 1 per μm at 7.47 eV, and at 8.55 eV all of them do, a spread of 1.08 eV. The first polarisation lies along b and the last nearly perpendicular to the ab plane, 90° apart.", "Up to 14 eV, the mean ε₂, smoothed, has peaks of 2.6 at 10.0 eV and 3.5 at 11.1 eV."]}, "run_times": {"this_property": ["HSE06 single point with band energies (28 atoms, 24 k-points, bands at 4 k-points): 25 s on 16 vCPUs (AMD EPYC).", "r²SCAN single point with independent-particle optics, 2 runs (28 atoms, 54 k-points): 28 s (1 k-point for the optics, 63 empty bands) and 13 min (89 empty bands) on 4 vCPUs (AMD EPYC).", "Together these used 60 vCPU-minutes."]}}